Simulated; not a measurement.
{"formula": "PbZrO3", "space_group": "Pbam", "property": "point defect", "of": {"defect": "Al on Zr's site"}, "method": {"name": "r²SCAN supercell at one k-point, searched from several starting structures in PBEsol, corrected for its size, and set against HSE06's band edges, with the energies of the states that are stable or nearly so from a larger supercell of 160 atoms", "program": "VASP 6.6.1, with our DFT code for the band edges and the permittivity, and pydefect 0.10.1 for the correction", "known_error": "Twenty-four acceptors' levels were 0.26 eV from measured ones on average, and mostly too deep, and localised holes were up to 0.8 eV too deep; formation energies were 0.5 eV off for Schottky and Frenkel pairs, nearly all in halides, and a like calculation of neutral oxygen vacancies was 0.8 eV off; those tests had no larger supercell, with which 21 acceptors' error fell from 0.22 to 0.16 eV."}, "notes": ["Charges from +1 to −1 were calculated, in a supercell of 80 atoms whose images lie 10.1 Å apart. There, at one mean-value k-point, away from Γ, VASP relaxed 28 defect structures with PBEsol, and then, with r²SCAN, the best at each charge that the defect held. A relaxation stops, often at its first step in the second functional, once it is predicted to gain under 4 meV more in the first or 8 meV in the second, and that gain is counted. One that runs out of steps may have up to 50 meV left. The size correction (after Kumagai and Oba) uses a static permittivity of 45 to 153 by axis.", "This Al has no valence electron left to give once the defect's charge is −1, so at +1 the further holes are on the host's atoms. Only the nearest neighbours are listed, so longer bonds may be left out. In such a compound of Pb, HSE06's gap may be too wide as well as too narrow, and the levels' depths err with it. The edges' error also passes into the formation energies of charged states, and of those with a shallow or localised carrier.", "The remaining notes are on the crystal's structure and ground state.", "The gap in r²SCAN is typically 20 to 30% too narrow, by our tests.", "With spin–orbit coupling a gap in r²SCAN is usually too narrow, so it needn't be nearer the real one than the gap without."], "caution": "Some of these results are doubtful; see the notes after them.", "values": {"host_band_gap_eV": 3.86, "stable_charges": null, "transition_levels": [{"charges": "0/-1", "above_valence_band_eV": null, "below_conduction_band_eV": null}], "formation_energy_with_fermi_level_at_valence_band_top_eV": {"0": null, "-1": 2.24}, "formation_energy_with_fermi_level_in_mid_gap_eV": 0.31, "growth_for_these_energies": {"favours_the_defect": "most", "chemical_potentials_from_elements_at_0_K_eV": {"Al": -6.62, "Zr": -9.03}, "in_equilibrium_with": ["the phases into which the crystal would decompose, in its place", "O₂ gas at 1000 K and 1 bar", "solid ZrO₂ from the Materials Project", "solid Al₂O₃ from the Materials Project"]}, "unpaired_electrons": {"0": 1, "-1": 0}}, "structure": {"cell": {"a": 5.917, "b": 11.825, "c": 8.221}, "sites": [["Pb", "4g", 0.2027, 0.1302, 0], ["Pb", "4h", 0.1936, 0.1243, 0.5], ["Zr", "8i", 0.2397, 0.3762, 0.2504], ["O", "4e", 0, 0, 0.2964], ["O", "4f", 0, 0.5, 0.269], ["O", "4g", 0.1987, 0.9031, 0], ["O", "4h", 0.2233, 0.8444, 0.5], ["O", "8i", 0.0328, 0.2383, 0.2205]], "relaxed_in": "r²SCAN", "starting_structure": "a measured one from the Crystallography Open Database"}, "ground_state": {"method": "r²SCAN", "program": "our DFT code", "energy_above_hull_meV_per_atom": 34, "magnetic_order": "none"}, "notes_on_the_results": {"notes": ["Aligned by the mean electrostatic potential, HSE06's valence-band top lies 0.44 eV below r²SCAN's, and its conduction-band bottom 0.14 eV above r²SCAN's, whose gap is 3.27 eV with the supercell's settings. These values leave out spin–orbit coupling, which narrows the ground state's gap by 0.29 eV. Unless it is said below, a deep level stays put while those edges move, so its depth changes by that edge's shift.", "With r²SCAN, VASP also relaxed the states that are stable or nearly so in a larger supercell, of 160 atoms whose images lie 14.4 Å apart, and corrected them likewise. That changed their energies by −0.01 eV at +1, −0.03 eV at 0, +0.01 eV at 0 with the hole trapped and −0.02 eV at −1. The results include those changes, while the structures, the relaxation that follows a capture and any other state's energy are the first cell's. Counting from the valence-band top, the first cell alone gave (+1/−1) at 0.54 eV. Not all of that is settled.", "At a charge of −1, it has 6 O at 1.91 to 2.18 Å, where Zr had 6 O at 2.04 to 2.21 Å. At a charge of +1, it has 6 O at 1.84 to 2.36 Å, where Zr had 6 O at 2.04 to 2.21 Å.", "These energies put the crystal 34 meV per atom above its competing phases of other formulas, so it is taken as level with them, which narrows the chemical potentials' range or fixes them.", "The following capture's numbers are only for information, and aren't settled, since the energy of one of its two charges isn't. At a charge of 0 the defect can capture an electron from the conduction-band bottom, which frees 3.47 eV. The atoms then move, by 4.8 amu^½ Å in mass-weighted distance, and give 0.94 eV to phonons, so the emission peaks at 2.54 eV. Of that relaxation, 0.28 eV is the correction for the cell's size, mostly for the ions' polarisation beyond it. The motion and its forces are only those within the cell. By the forces that set off that motion, the phonons' mean energy is 50 meV, and so the Huang–Rhys factor is 19. That makes the band 0.51 eV wide at half its height in the cold, and 0.59 eV at 300 K. The two states' parabolas cross 1.7 eV up, which is the classical barrier to capture without light. Any error in HSE06's gap passes into these energies. This capture is at the level (0/−1), 0.38 eV above the valence-band top and 3.47 eV below the conduction-band bottom. That isn't among the levels above, since the state at a charge of 0 misses being stable by 0.15 eV where it comes nearest. In that state the hole traps itself. 30% of its orbital is on one Pb, with 48% in all on three O nearby. The Pb's 3 bonds to O, of 2.38 to 2.51 Å, shorten by between 0.13 and 0.19 Å. The Pb moves 0.22 Å relative to those neighbours.", "At a charge of +1, but for the move of the valence-band top to HSE06's, holes are bound hardly more deeply than in the perfect crystal, if at all, and may lie on the host. So that charge isn't counted. The charge 0 misses being stable by 0.15 eV. But its hole is taken to move with the valence-band top from r²SCAN to HSE06, which adds 0.44 eV, while those at +1 aren't, in much the same structure. So it may be stable, and its energy and levels aren't settled. Whether a charge more positive than 0 is stable isn't known, since that turns on an energy that this method can't give.", "These numbers aren't settled, and are only for information. The charges that came out stable are +1 and −1. With the Fermi level at the valence-band top, the formation energy came out at 1.17 eV at a charge of +1 and 1.86 eV at 0. A localised carrier's energy is from an orbital of the distorted cell without it, and moves with its band edge from r²SCAN to HSE06. Counted from the valence-band top, the runs put the level (+1/−1) at 0.54 eV.", "O₂ is taken as no richer than at 1000 K and 1 bar, and all else is at 0 K. With the Fermi level less than 1.62 eV below the conduction-band bottom its energy is below zero, so it would form until it had pushed the Fermi level back.", "The remaining notes are on the crystal's structure and ground state.", "The ground state's band edges weren't searched for again with spin–orbit coupling, so its gap with that may be too wide."]}, "run_times": {"this_property": ["Our DFT code, r²SCAN single point (40 atoms, 16 k-points): 17 s on 4 vCPUs (AMD EPYC).", "Our DFT code, HSE06 single point with band energies (40 atoms, 18 k-points, bands at 5 k-points): 3.3 min on 32 vCPUs (AMD EPYC).", "Our DFT code, r²SCAN single point with band energies (40 atoms, 32 k-points, bands at 4 k-points): 9 s on 16 vCPUs (AMD EPYC).", "Our DFT code, r²SCAN DFPT Γ-point phonons, permittivity and Born charges with their ground state (40 atoms, 16 k-points, further k-points of its own for the field's response): 2.6 min on 16 vCPUs (AMD EPYC).", "Our DFT code, r²SCAN DFPT Γ-point phonons with their ground state (40 atoms, 72 k-points): 5.9 min on 16 vCPUs (AMD EPYC).", "pydefect, finite-size charge corrections, 38 runs: 2 to 5 s each on 4 vCPUs, summing to 1.8 min.", "Its runs, timed or not, include those on the perfect crystal, and any on an element, but not those behind its hull of competing phases."]}}